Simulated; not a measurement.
{"formula": "Pb2(OH)2BrCl", "space_group": "Cm", "property": "relaxed structure and formation energy", "method": {"name": "r²SCAN", "program": "dft", "known_error": "On oxides and halides in our tests, it missed measured formation enthalpies by 0.07 eV per atom and volumes by 1% on average. Its competing phases and elements may have used any of our builds. Put on one zero, their energies agreed within 0.13 meV per atom in nine of ten, but about one magnetic run in fifty ended in another state."}, "notes": ["A learned potential took the relaxation's first steps, and DFT finished it. No distortion of lower symmetry was looked for, except any that an order of spins or orbitals brings, so the crystal may be unstable against one.", "The values with spin–orbit coupling rest on a further run, with no atom moved. All the others leave it out. In our tests on four compounds of Pb, formation energies lay 0.12 eV per atom below measured enthalpies on average without the coupling, and 0.03 below with it.", "The hull is built from a list of measured and predicted phases of these elements, in the same method. Most of those were relaxed by a learned potential and then loosely by DFT, which in a few left the potential's cell as it was.", "Without spin–orbit coupling, which lowers free atoms of Tl, Pb, Bi and Po, the cohesive energy is too high.", "The formation energy leaves out zero-point energy, which matters with so much hydrogen.", "A label such as Pb1 counts that element's sites, in the structure's order.", "Our list of phases has no other structure of this formula, so none was compared.", "The gap in r²SCAN is typically 20 to 30% too narrow, by our tests.", "With spin–orbit coupling a gap in r²SCAN is usually too narrow, so it needn't be nearer the real one than the gap without."], "values": {"formation_energy_eV_per_atom": -1.23, "energy_above_hull_meV_per_atom": 5, "cohesive_energy_eV_per_atom": 3.56, "band_gap_eV": 3.15, "gap_is_direct": true, "least_direct_gap_eV": 3.15, "density_g_per_cm3": 6.28, "volume_Å3_per_atom": 18.64, "magnetic_order": "none", "formation_energy_with_spin_orbit_eV_per_atom": -1.151, "band_gap_with_spin_orbit_eV": 2.77, "least_direct_gap_with_spin_orbit_eV": 2.79, "dimensions_of_bonding": 3, "is_polar": true, "nearest_neighbours_Å": {"O–H": 0.97, "Pb–O": 2.38, "H–Cl": 2.74, "H–Br": 2.78}, "neighbours": {"Pb1": "3 O (1 at 2.41 and 2 at 2.45 Å) and 3 Br (1 at 3.11 and 2 at 3.23 Å)", "Pb2": "3 O (1 at 2.38 and 2 at 2.44 Å), 3 Cl (1 at 3.09 and 2 at 3.25 Å) and 2 Br at 3.54 Å [PbO₃Cl₃Br₂ square antiprism]", "O1 and O2": "1 H at 0.97 Å and 3 Pb at 2.38 to 2.45 Å", "H1": "1 O at 0.97 Å, facing 2 Cl at 2.74 Å (O–H···Cl 122°)", "H2": "1 O at 0.97 Å, facing 2 Br at 2.78 Å (O–H···Br 122°)", "Br": "2 H at 2.78 Å (bonded to other atoms) and 5 Pb (1 at 3.11, 2 at 3.23 and 2 at 3.54 Å)", "Cl": "2 H at 2.74 Å (bonded to other atoms) and 3 Pb (1 at 3.09 and 2 at 3.25 Å)"}, "shortest_distances_of_other_pairs_Å": {"Pb–Pb": 3.89}, "lowest_mixture_of_other_formulas": [{"formula": "Pb(OH)Br", "space_group": "Pnma", "share_of_atoms": 0.5, "formation_energy_eV_per_atom": -1.179, "structure_is_from": "the Materials Project"}, {"formula": "Pb(OH)Cl", "space_group": "C2/m", "share_of_atoms": 0.5, "formation_energy_eV_per_atom": -1.29, "structure_is_from": "the Materials Project"}], "energy_above_that_mixture_meV_per_atom": 5}, "structure": {"cell": {"a": 11.16, "b": 4.069, "c": 7.395, "beta": 117.39}, "sites": [["Pb", "2a", 0, 0, 0], ["Pb", "2a", 0.3459, 0, 0.4904], ["O", "2a", 0.3772, 0, 0.8309], ["O", "2a", 0.9683, 0, 0.6552], ["H", "2a", 0.048, 0, 0.6349], ["H", "2a", 0.2958, 0, 0.8465], ["Br", "2a", 0.738, 0, 0.0506], ["Cl", "2a", 0.6045, 0, 0.4371]], "relaxed_in": "r²SCAN", "before_relaxation": {"source": "a calculated one from the Open Quantum Materials Database", "space_group": "Cm", "cell": {"a": 11.127, "b": 4.037, "c": 7.356, "beta": 117.84}, "sites": [["Pb", "2a", 0, 0, 0], ["Pb", "2a", 0.3491, 0, 0.4819], ["O", "2a", 0.3722, 0, 0.8245], ["O", "2a", 0.9764, 0, 0.6533], ["H", "2a", 0.0586, 0, 0.6366], ["H", "2a", 0.2898, 0, 0.8411], ["Br", "2a", 0.7405, 0, 0.0521], ["Cl", "2a", 0.6067, 0, 0.4267]]}}, "notes_on_the_results": {"notes": ["Through its 3 O and 3 Br, Pb1 shares edges with 5 Pb, and corners with 8 Pb (Pb–Br–Pb 100 to 139°). Through its 3 O, 2 Br and 3 Cl, Pb2 shares faces with 2 Pb, edges with 3 Pb, and corners with 8 Pb.", "The formation energy is relative to fcc Pb, O₂ molecules, H₂ molecules, solid Br₂ and Cl₂ molecules.", "No moments survive from a start with parallel spins.", "The band gap is direct, at a point near k = (1.01, 0, −0.35). The valence bands are as high at a point near k = (1, 0.08, −0.25), to within 0.01 eV. Here k is in the reciprocal axes of the conventional cell."]}, "run_times": {"relaxation_and_ground_state": ["The learned potential PET-MAD, first guess at the structure, which DFT may not use (8 atoms): 14 s on 4 vCPUs (AMD EPYC).", "r²SCAN single point, 2 runs (8 atoms): 8 s (45 k-points) and 19 s (60 k-points, spin-polarised) on 4 vCPUs (Intel Xeon).", "r²SCAN relaxation (8 atoms, 60 k-points, 8 steps): 28 s on 4 vCPUs (Intel Xeon).", "r²SCAN relaxation (8 atoms, 240 k-points, 4 steps): 14 s on 16 vCPUs (Intel Xeon).", "r²SCAN single point with band energies, 4 runs (8 atoms, 60 k-points): from 12 s (bands at 22 k-points) to 22 s (bands at 114 k-points) on 4 vCPUs (Intel Xeon), summing to 64 s.", "r²SCAN+SOC single point with band energies (8 atoms, 45 k-points, bands at 13 k-points): 21 s on 4 vCPUs (Intel Xeon).", "r²SCAN+SOC single point with band energies (8 atoms, 45 k-points, with a search for the band edges over many further k-points): 10 s on 16 vCPUs (Intel Xeon).", "Together these used 17 vCPU-minutes."]}}